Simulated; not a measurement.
{"formula": "CaC6", "space_group": "R-3m", "property": "surface energy and work function", "of": {"face": "(0 0 0 1)", "terminations": ["Ca, with 6 C at 2.23 Å beneath it as cut", "6 C, with Ca at 2.23 Å beneath it as cut"]}, "method": {"name": "r²SCAN on a slab", "program": "dft", "known_error": "In our r²SCAN tests, work functions were 0.2 eV too low on average and up to 0.7 (37 faces of 16 crystals), and five elements' mean surface energies within 21% of measurement; compounds' are untested."}, "notes": ["The surface stress is rough: in our test on one face of a metal, it went from 0.8 to 1.9 N/m with the mesh and the thickness.", "The cut breaks 37.0 Ca–C (2.66 Å) bonds per nm², for the two new faces together.", "The slab's two sides differ, so its energy and stress are their means, and any pair of numbers is in the order of the terminations.", "The slab is bare and stoichiometric. A learned potential (PET-OMat) chose its cut, and r²SCAN relaxed it from the crystal's own positions, with its middle held. A reconstruction may have been missed, and no other thickness was tried."], "structure": {"cell": {"a": 4.329, "c": 13.371}, "sites": [["Ca", "3a", 0, 0, 0], ["C", "18g", 0.3332, 0, 0.5]], "relaxed_in": "r²SCAN", "starting_structure": "a calculated one from the Materials Cloud three-dimensional crystals database, as copied in the data set Massive Atomic Diversity", "slab": {"atoms": 21, "thickness_A": 13.4, "surface_cell": {"a": 4.33, "b": 4.33, "gamma": 120.0}}}, "values": {"mean_surface_energy_J_per_m2": 0.42, "work_function_eV": [3.31, 3.56], "mean_tensile_surface_stress_averaged_over_directions_N_per_m": 2.3, "outer_atoms_move_out_from_slab_middle_A": [{"Ca": 0.01}, {"C": 0.04}]}, "ground_state": {"method": "r²SCAN", "program": "dft", "energy_above_hull_meV_per_atom": 37, "magnetic_order": "none"}, "notes_on_the_results": {"notes": ["Another cut of this face gives 0.67 J/m²."]}, "run_times": {"this_property": ["The learned potential PET-OMat, first guess at the structure, which DFT may not use (7 atoms): 9 s on 4 vCPUs (AMD EPYC).", "The learned potential PET-OMat, screening and relaxations of candidate slabs (at most 112 atoms, 14 faces): 12 min on 16 vCPUs (AMD EPYC).", "r²SCAN relaxation in a fixed cell, 2 runs (cell with vacuum): 9 s (21 atoms, 81 k-points, 5 steps) and 22 s (42 atoms, 45 k-points, 7 steps) on 16 vCPUs (AMD EPYC).", "r²SCAN single point, 4 runs: from 16 s (7 atoms, 2,535 k-points) to 3.7 min (42 atoms, 104 k-points, cell with vacuum) on 4 vCPUs, summing to 5.5 min.", "Together these used 3.6 vCPU-hours.", "These runs were for 2 cuts of its faces together."]}}